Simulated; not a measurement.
{"formula": "KEuP4O12", "space_group": "P2_1/c", "property": "orbital make-up of the electronic states", "method": {"name": "r²SCAN, with Löwdin's projections of the states", "program": "our DFT code", "known_error": "In our tests on 61 crystals, our DFT code and VASP agreed within 0.05 eV on a centre and 1 point on a share nine times in ten, but another choice of orbitals often changes a share by 10 to 60% of itself, and typically moves a centre by 0.1 eV, or by 0.3 for an early metal's d and 0.7 for a metal's p."}, "notes": ["Our DFT code projects the states on free atoms' orbitals, made orthogonal by Löwdin's method, and our own script averages over energy, so counts and shares are approximate.", "A shell's centre is the mean energy of the middle 80% of its filled states, over all its element's atoms, and its marks are the means around their 10% and 90% points. Its count includes its share of the bonds, so a formally empty shell has one too.", "What a shell has below the lowest energy that is counted, as in the 2s bands of N, O and F, is left out, so its count can be short.", "Energies are from the valence-band top, and states are counted down to −12 eV, or −17 for K 3p. A shell may have gaps between its marks, so its centre is a mean and needn't be a level. Weight in a distant band can pull a mark far out, and the centre too.", "The shares of the highest filled and the lowest empty state are means over any states that are degenerate with them. Those within 0.3 eV can differ, since a flatter band nearby can outweigh that state.", "The rest of the states lies in shells that aren't named, such as most elements' outer s, or in no orbital, as between the atoms. Most metals' empty p shells aren't projected on, so their neighbours' counts and shares take in part of that weight.", "The d shell of Eu is wide enough to take in part of the neighbours' states, so its weight in the filled states can be too high.", "These states are calculated without spin–orbit coupling, which would split Eu 4f.", "The remaining notes are on the crystal's structure and ground state.", "r²SCAN puts Eu's filled 4f levels too high, which narrows the gap of a compound of divalent Eu or closes it, and its volume can be 5% too small. It also binds trivalent Eu too weakly, by about 0.6 eV for each Eu atom beyond its usual error, in our test against measurement.", "Beside the open 4f shell of trivalent Ce, Eu or Yb, the gap in r²SCAN usually opens at the 4f levels, and was 4 to 8 times too narrow in our tests on five oxides.", "r²SCAN can choose the wrong magnetic order, or give one to a crystal that really has none."], "caution": "The crystal's structure or ground state is in some doubt; see the notes after the results.", "structure": {"cell": {"a": 10.441, "b": 9.019, "c": 12.782, "beta": 125.74}, "sites": [["K", "4e", 0.2551, 0.0712, 0.045], ["Eu", "4e", 0.3147, 0.7272, 0.8135], ["P", "4e", 0.0175, 0.0231, 0.2664], ["P", "4e", 0.1971, 0.6038, 0.0179], ["P", "4e", 0.3173, 0.1702, 0.3575], ["P", "4e", 0.3843, 0.0958, 0.739], ["O", "4e", 0.0349, 0.5468, 0.8901], ["O", "4e", 0.0596, 0.5878, 0.7044], ["O", "4e", 0.142, 0.5913, 0.3155], ["O", "4e", 0.1469, 0.1535, 0.3298], ["O", "4e", 0.1621, 0.7059, 0.0897], ["O", "4e", 0.2609, 0.0525, 0.5915], ["O", "4e", 0.2728, 0.2083, 0.7491], ["O", "4e", 0.3022, 0.6548, 0.9824], ["O", "4e", 0.3612, 0.0318, 0.3218], ["O", "4e", 0.4214, 0.2381, 0.4875], ["O", "4e", 0.4242, 0.5357, 0.3236], ["O", "4e", 0.4832, 0.6809, 0.7445]], "relaxed_in": "r²SCAN", "starting_structure": "a measured one from the Crystallography Open Database"}, "values": {"filled_shells": {"K 3p": {"electrons_per_atom": 6.0, "centre_eV": -11.08, "lower_mark_eV": -11.2, "upper_mark_eV": -11.0}, "Eu 5d": {"electrons_per_atom": 1.1, "centre_eV": -3.51, "lower_mark_eV": -5.9, "upper_mark_eV": -1.0}, "Eu 4f": {"electrons_per_atom": 6.1, "centre_eV": -0.72, "lower_mark_eV": -1.5, "upper_mark_eV": -0.1}, "P 3p": {"electrons_per_atom": 1.1, "centre_eV": -5.54, "lower_mark_eV": -9.9, "upper_mark_eV": -1.9}, "O 2p": {"electrons_per_atom": 5.0, "centre_eV": -2.77, "lower_mark_eV": -6.9, "upper_mark_eV": -0.6}}, "shares_within_0.3_eV_of_the_valence_band_top_percent": {"Eu 4f": 50, "O 2p": 48, "the rest": 2}, "shares_within_0.3_eV_of_the_conduction_band_bottom_percent": {"Eu 4f": 91, "O 2p": 7, "the rest": 1}, "shares_of_the_highest_filled_state_percent": {"Eu 4f": 49, "O 2p": 48, "the rest": 2}, "shares_of_the_lowest_empty_state_percent": {"Eu 4f": 93, "O 2p": 5, "the rest": 1}, "other_spins_edge_below_the_valence_band_top_eV": 0.19, "other_spins_edge_above_the_conduction_band_bottom_eV": 3.79, "top_and_bottom_have_opposite_spins": false}, "ground_state": {"method": "r²SCAN", "program": "our DFT code", "energy_above_hull_meV_per_atom": 0, "magnetic_order": "ferromagnetic", "kind_of_order_is_decided_in_this_method": false}, "notes_on_the_results": {"notes": ["The highest energy at which K 3p holds most of the states is −10.93 eV, with no empty range between that and the next filled states.", "The remaining notes are on the crystal's structure and ground state.", "Its Eu has a moment of about 6 μB, which marks it as trivalent, or nearly so. The real trivalent ion has no moment in its ground state, since its orbital moment, which is left out here, cancels its spin. r²SCAN also puts its one empty majority-spin 4f level at or just above the Fermi level, which closes any real gap or makes it far too narrow.", "The magnetic order is undecided, since the lowest states are too close to rank with confidence."]}, "run_times": {"this_property": ["Our DFT code, r²SCAN single point with density of states (72 atoms, 36 k-points, 6×6×6 k-mesh for the density of states, spin-polarised): 14 min on 16 vCPUs (AMD EPYC)."]}}